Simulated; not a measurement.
{"formula": "CaZn10Ga2", "space_group": "Fmmm", "property": "relaxed structure and formation energy", "method": {"name": "r²SCAN", "program": "dft", "known_error": "On alloys and other crystals with few anions or none in our tests, it missed measured formation enthalpies by 0.05 eV per atom and volumes by 1.5% on average. Its competing phases and elements may have used any of our builds. Put on one zero, their energies agreed within 0.13 meV per atom in nine of ten, but about one magnetic run in fifty ended in another state."}, "notes": ["The hull is built from a list of measured and predicted phases of these elements, in the same method. Most of those were relaxed by a learned potential and then loosely by DFT, which in a few left the potential's cell as it was.", "The states at the Fermi level are averaged over about 0.1 eV.", "A label such as Zn1 counts that element's sites, in the structure's order.", "The formation energy is relative to fcc Ca, hcp Zn and α-Ga.", "Our list of phases has no other structure of this formula, so none was compared."], "structure": {"cell": {"a": 5.299, "b": 12.448, "c": 12.454}, "sites": [["Ca", "4a", 0, 0, 0], ["Zn", "8d", 0.25, 0, 0.25], ["Zn", "16m", 0, 0.1084, 0.3886], ["Zn", "16m", 0, 0.1762, 0.1805], ["Ga", "8e", 0.25, 0.25, 0]], "relaxed_in": "r²SCAN", "before_relaxation": {"source": "a calculated one from the Alexandria database", "space_group": "C2/m", "cell": {"a": 5.336, "b": 12.719, "c": 6.857, "beta": 111.78}, "sites": [["Ca", "2a", 0, 0, 0], ["Zn", "2c", 0, 0, 0.5], ["Zn", "2d", 0, 0.5, 0.5], ["Zn", "8j", 0.1144, 0.3929, 0.2207], ["Zn", "8j", 0.187, 0.1757, 0.3638], ["Ga", "4e", 0.25, 0.25, 0]]}}, "values": {"formation_energy_eV_per_atom": -0.118, "energy_above_hull_meV_per_atom": 80, "cohesive_energy_eV_per_atom": 1.85, "band_gap_eV": 0.0, "states_at_fermi_level_per_eV_per_atom": 0.22, "unenhanced_sommerfeld_coefficient_mJ_per_K2_per_mol_of_atoms": 0.53, "density_g_per_cm3": 6.74, "volume_Å3_per_atom": 15.8, "magnetic_order": "none", "dimensions_of_bonding": 3, "is_polar": false, "nearest_neighbours_Å": {"Zn–Zn": 2.52, "Zn–Ga": 2.61, "Ca–Zn": 3.14}, "neighbours": {"Ca": "16 Zn (4 at 3.14, 8 at 3.28 and 4 at 3.38 Å) and 4 Ga at 3.38 Å", "Zn1": "10 Zn (4 at 2.56, 2 at 2.65 and 4 at 2.70 Å) and 2 Ca at 3.38 Å [icosahedron]", "Zn2": "8 Zn at 2.56 to 2.91 Å, 2 Ga at 2.61 Å and 2 Ca at 3.28 Å [distorted icosahedron]", "Zn3": "11 Zn at 2.52 to 3.22 Å, 2 Ga at 2.77 Å and 1 Ca at 3.14 Å", "Ga": "8 Zn (4 at 2.61 and 4 at 2.77 Å), 2 Ga at 2.65 Å and 2 Ca at 3.38 Å [icosahedron]"}, "lowest_mixture_of_other_formulas": [{"formula": "Ca4Zn51", "space_group": "R-3", "share_of_atoms": 0.81, "formation_energy_eV_per_atom": -0.196, "structure_is_from": "the Materials Project"}, {"formula": "Ga", "share_of_atoms": 0.1}, {"formula": "CaZnGa3", "space_group": "I-4m2", "share_of_atoms": 0.09, "formation_energy_eV_per_atom": -0.438, "structure_is_from": "Alexandria"}], "energy_above_that_mixture_meV_per_atom": 80}, "notes_on_the_results": {"notes": ["DFT reaches this structure both by itself and after a learned potential has taken the relaxation's first steps. No distortion of lower symmetry was looked for, except any that an order of spins or orbitals brings, so the crystal may be unstable against one.", "The crystal's relaxation began in space group C2/m with 13 atoms in the primitive cell, and ended within 0.03 Å of the higher symmetry of space group Fmmm.", "No lower state came from starting with parallel spins."]}, "run_times": {"relaxation_and_ground_state": ["The learned potential PET-MAD, first guess at the structure, which DFT may not use (13 atoms): 14 s on 4 vCPUs (Intel Xeon).", "r²SCAN single point, 3 runs (13 atoms): from 21 s to 23 s (both of those: 48 k-points, spin-polarised) on 4 vCPUs (Intel Xeon), summing to 65 s.", "r²SCAN single point, 2 runs (13 atoms, 192 k-points, spin-polarised, light settings): 8 to 9 s each on 16 vCPUs (AMD EPYC).", "r²SCAN relaxation, 3 runs (13 atoms): from 13 s (80 k-points, 5 steps) to 39 s (450 k-points, 4 steps) on 16 vCPUs, summing to 66 s.", "r²SCAN single point with band energies (13 atoms, 240 k-points, bands at 338 k-points): 18 s on 16 vCPUs (Intel Xeon).", "Together these used 32 vCPU-minutes."]}}